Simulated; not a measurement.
{"formula": "Ba3SrMg2", "space_group": "P4/mmm", "property": "electric field gradients and quadrupole couplings", "method": {"name": "r²SCAN", "program": "dft", "known_error": "In our tests on 74 crystals, 83 quadrupole couplings of various elements lay typically 10% from the measured ones, and within 25% four times in five, though small ones can be far off."}, "notes": ["The gradients are for atoms at rest. Vzz is the tensor's principal value of largest size. A coupling is the size of eQVzz/h, for the isotope's tabulated quadrupole moment Q (Stone, IAEA, INDC(NDS)-0833, 2021). A site's number counts its element's sites in the structure's order."], "caution": "Some of these results are doubtful; see the notes after them.", "structure": {"cell": {"a": 4.378, "c": 15.251}, "sites": [["Ba", "1a", 0, 0, 0], ["Ba", "2g", 0, 0, 0.2861], ["Sr", "1d", 0.5, 0.5, 0.5], ["Mg", "2h", 0.5, 0.5, 0.1452]], "relaxed_in": "r²SCAN", "starting_structure": "a calculated one from the Alexandria database"}, "values": {"sites": {"Ba1": {"Vzz_1e21_V_per_m2": 0.12, "asymmetry": 0.0, "isotope": "137Ba", "quadrupole_coupling_size_MHz": 0.683, "highest_NQR_line_MHz": 0.342}, "Ba2": {"Vzz_1e21_V_per_m2": -0.91, "asymmetry": 0.0, "isotope": "137Ba", "quadrupole_coupling_size_MHz": 5.19, "highest_NQR_line_MHz": 2.6}, "Sr": {"Vzz_1e21_V_per_m2": 0.49, "asymmetry": 0.0, "isotope": "87Sr", "quadrupole_coupling_size_MHz": 3.63, "highest_NQR_line_MHz": 0.605}, "Mg": {"Vzz_1e21_V_per_m2": 0.06, "asymmetry": 0.0, "Vzz_axis": "along c", "isotope": "25Mg", "quadrupole_coupling_size_MHz": 0.31, "highest_NQR_line_MHz": 0.093}}}, "ground_state": {"method": "r²SCAN", "program": "dft", "energy_above_hull_meV_per_atom": 29, "magnetic_order": "none"}, "notes_on_the_results": {"notes": ["At Ba1, Ba2 and Sr, a coarser mesh of k-points may change the gradient by up to a quarter, or by 0.04 × 10²¹ V/m² where it is small.", "The remaining notes are on the crystal's structure and ground state.", "Another structure of this formula, one from OQMD in space group P4mm, lies 6 meV per atom below the crystal."]}, "run_times": {"this_property": ["r²SCAN single point with electric field gradients (6 atoms, 1,352 k-points): 10 s on 16 vCPUs (AMD EPYC).", "r²SCAN single point with electric field gradients (6 atoms, 726 k-points): 16 s on 4 vCPUs (Intel Xeon).", "Together these used 3.7 vCPU-minutes."]}}